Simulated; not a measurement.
{"subject": "Diffusion of one Cr adatom on Fe(100)", "series": ["Adatoms on Fe(100), in which the adatom changes", "Cr adatoms on metals' bcc (100) faces, in which the substrate's metal changes"], "method": {"RPBE": "Plane-wave PAW in the DFT code, with a cutoff of 420 eV (the middle of a smooth one), 3 × 3 k-points centred on Γ, Gaussian smearing of 0.15 eV extrapolated to zero, and a dipole correction. Spin is collinear, with a free moment. Each site and saddle is converged to 0.03 eV/Å on DFT's own forces, and each saddle's DFT curvature along its path is negative or nearly zero, unless a doubt says otherwise. Forces had an SCF tolerance of 1e-6 eV an atom, which is looser than the default. Each energy had the default, and the program's search for lower electronic states. In a magnetic slab that search keeps the order of the slab's moments.", "r²SCAN+rVV10": "Converged in the same way at its own lattice constant (-0.2%), with a cutoff of 510 eV. Its points began at RPBE's, and it had no search of its own for other sites or paths.", "search": "The learned potential PET-OMat-S v1.0.0, corrected to this case's 29 RPBE points, proposed the structures. From 5 unlike places it found 1 site and traced 1 path between sites, and 2 exchanges with one surface atom, of which DFT followed the lowest if it came within about 0.6 eV of the hops. Every energy here is DFT's, but which sites a saddle joins, and the stability of each point in other directions, rest on that corrected potential.", "left_out": "The energies have no zero-point or thermal part, and no spin–orbit coupling. The cell is neutral, and the surface has no defects but those named."}, "known_errors": ["Against 87 measured barriers on flat faces, mostly of metals, r²SCAN+rVV10's median error is 26% (0.08 eV), more often too high than too low, which misses our mark of 20%. Between cases that share an adatom or a substrate and differ by over 0.1 eV, it has the right order in 169 of 186 pairs, with a mean error of 47% of the mean difference. The measurements have errors too, and those of different laboratories sometimes differ severalfold. On the 67 that all three have, the median errors are 25% in r²SCAN+rVV10, 26% in PBEsol and 19% in RPBE.", "Against 26 measured adsorption energies of metal atoms, nearly all on metals, r²SCAN+rVV10's median error is 26% (0.53 eV; always guessing the measured median gives 15%), and it binds too strongly in 21. That misses our mark of 10%.", "A harder search from other starts, begun on another potential, was made for 24 random cases of this sort. It changed none of 31 barriers by over 0.03 eV, and 2 more had a value in only one of the searches. Rearranged structures are only met by chance, and it met one over 0.1 eV below the usual search's lowest in 1 of those cases. In one its lowest site was 1.6 eV (20%) higher.", "In 15 random cases on flat metals, two more layers with a finer k-mesh and more vacuum changed barriers by a mean of 0.01 eV (2% of their mean size) and at most 0.03 eV, and adsorption energies by a mean of 0.04 eV (1% or less of their mean size) and at most 0.14 eV. In 1 case the larger cell gave no barrier. In one more the two cells' lowest sites were unlike structures, 2.8 eV apart.", "In 11 random cases on flat metals, a wider cell changed barriers by a mean of 0.01 eV (3% of their mean size) and at most 0.07 eV, and adsorption energies by a mean of 0.04 eV (1% of their mean size) and at most 0.11 eV. In one more the two cells' lowest sites were unlike structures, 1.1 eV apart."], "meanings": "An adsorption energy is from the clean slab and the free atom, and is negative where the atom binds. A barrier for hopping is the highest saddle on the lowest route that was found from the adatom's lowest site to a copy of it, less that site's energy. A structure counts as rearranged, and not as a site, if an atom of the slab has left its place, or if the adatom lies over 2 Å below where it would touch the slab from above (by covalent radii). In an exchange the adatom takes a surface atom's place, and that atom becomes the adatom. Its barrier also counts from the lowest site.", "energies_eV": {"barrier for hopping, in the easiest direction": {"RPBE": 0.325, "r²SCAN+rVV10": 0.508}, "barrier for exchange with a surface atom": {"RPBE": 0.573, "r²SCAN+rVV10": 0.884}, "adsorption energy": {"RPBE": -2.709, "r²SCAN+rVV10": -2.792}}, "rates_per_second": {"about": "At 25, 100, 250 and 400 °C, for crossing one copy of that saddle from the site that its barrier counts from, by transition-state theory with no tunnelling or recrossing. Every method takes RPBE's prefactors, which treat the adatom alone, on a held slab, as a quantum harmonic oscillator. The prefactors haven't been checked against measurements, and an error of 0.1 eV in a barrier changes a rate 49-fold at 25 °C and 5.6-fold at 400 °C.", "hopping, in the easiest direction": {"prefactor": "1.9e12, 1.9e12, 1.9e12, 1.9e12 (from vibrations of 3.0, 3.0 and 4.1 THz at the site, and 3.9 and 4.9 THz across the saddle)", "RPBE": "6.0e6, 7.7e7, 1.4e9, 6.9e9", "r²SCAN+rVV10": "4.8e3, 2.6e5, 2.4e7, 3.0e8"}, "exchange with a surface atom": {"prefactor": "1.9e12, 1.9e12, 1.9e12, 1.9e12 (assumed to be that for hopping in the easiest direction, so these rates may be tenfold off or more)", "RPBE": "3.9e2, 3.4e4, 5.7e6, 9.6e7", "r²SCAN+rVV10": "2.1e-3, 2.2e0, 5.7e3, 4.5e5"}}, "routes_in_RPBE": {"barrier for hopping, in the easiest direction": "Routes of this height span the whole plane. On the corrected potential one of them has 1 move, of 2.9 Å, and advances by (2.9, 0.0) Å.", "barrier for exchange with a surface atom": "On the corrected potential the Fe atom that is pushed out ends 4.0 Å from where the adatom was."}, "sites_and_saddles_in_RPBE": {"lowest site": {"place": "a fourfold hollow", "nearest_neighbours_A": "4 Fe at 2.52, 1 Fe at 3.01", "height_over_the_clean_slab's_outermost_atom_A": 1.56, "most_displaced_atom_of_the_slab": "Fe, by 0.04 Å", "adatom's_Bader_charge_e": 0.22, "adatom's_Hirshfeld_moment_muB_along_the_top_layer's": -3.85, "change_in_the_work_function_eV": -0.06, "atoms_around_the_adatom_A": "Cr 0.00 0.00 0.00; Fe 1.40 1.40 -1.55; Fe -1.40 1.40 -1.55; Fe 1.40 -1.40 -1.55; Fe -1.40 -1.40 -1.55; Fe 0.00 0.00 -3.01; Fe 0.00 2.86 -2.99; Fe 2.86 0.00 -2.99; Fe -2.86 0.00 -2.99; Fe 0.00 -2.86 -2.99"}, "saddle of the hop": {"energy_over_the_lowest_site_eV": 0.325, "place": "a bridge", "nearest_neighbours_A": "2 Fe at 2.21", "height_over_the_clean_slab's_outermost_atom_A": 1.16, "most_displaced_atom_of_the_slab": "Fe, by 0.41 Å", "adatom's_Bader_charge_e": 0.31, "adatom's_Hirshfeld_moment_muB_along_the_top_layer's": -3.45, "change_in_the_work_function_eV": 0.0, "adatom's_rough_share_of_the_motion_along_the_path": 0.95, "atoms_around_the_adatom_A": "Cr 0.00 0.00 0.00; Fe 0.00 -1.84 -1.22; Fe 0.00 1.84 -1.22; Fe 1.36 0.00 -2.52; Fe -1.37 0.00 -2.52; Fe 2.72 1.43 -1.11; Fe 2.72 -1.43 -1.11; Fe -2.72 1.43 -1.11; Fe -2.72 -1.43 -1.11"}, "saddle of the exchange": {"energy_over_the_lowest_site_eV": 0.573, "nearest_neighbours_A": "1 Fe at 2.39, 1 Fe at 2.44, 2 Fe at 2.46, 1 Fe at 2.86", "height_over_the_clean_slab's_outermost_atom_A": 0.82, "most_displaced_atom_of_the_slab": "Fe, by 1.24 Å, with its neighbours 1 Fe at 2.28, 1 Cr at 2.39, 2 Fe at 2.42 Å", "adatom's_Bader_charge_e": 0.3, "adatom's_Hirshfeld_moment_muB_along_the_top_layer's": -3.48, "change_in_the_work_function_eV": 0.14, "adatom's_rough_share_of_the_motion_along_the_path": 0.33, "atoms_around_the_adatom_A": "Cr 0.00 0.00 0.00; Fe -1.68 -1.67 -0.30; Fe 0.56 0.57 -2.30; Fe 2.14 -0.87 -0.83; Fe -0.88 2.14 -0.83; Fe 1.93 1.94 -0.82; Fe 0.44 -2.22 -2.10; Fe -2.23 0.44 -2.10; Fe -0.88 -0.88 -3.76; Fe -2.35 -2.35 -2.38; Fe -0.92 -3.93 -0.75; Fe -3.93 -0.92 -0.75; Fe 3.43 0.57 -2.27; Fe 0.57 3.43 -2.27"}, "end of the exchange": {"nearest_neighbours_A": "1 Fe at 2.41, 2 Fe at 2.50, 2 Fe at 2.52, 2 Fe at 2.80, 2 Fe at 2.87", "height_over_the_clean_slab's_outermost_atom_A": 0.05, "most_displaced_atom_of_the_slab": "Fe, by 2.43 Å, with its neighbours 1 Cr at 2.41, 2 Fe at 2.41, 1 Fe at 2.42, 1 Fe at 2.81 Å", "place": "in the place of the atom that it pushed out", "adatom's_Bader_charge_e": 0.44, "adatom's_Hirshfeld_moment_muB_along_the_top_layer's": -3.11, "change_in_the_work_function_eV": 0.02, "atoms_around_the_adatom_A": "Cr 0.00 0.00 0.00; Fe -1.42 -1.42 1.32; Fe 1.43 -1.43 -1.48; Fe -1.43 1.43 -1.48; Fe -1.43 -1.43 -1.49; Fe 1.44 1.44 -1.50; Fe 2.80 0.02 -0.07; Fe 0.02 2.80 -0.07; Fe -0.04 -2.87 -0.02; Fe -2.87 -0.04 -0.03; Fe 0.00 0.00 -2.97; Fe 2.83 -2.83 -0.07; Fe -2.83 2.83 -0.07; Fe -2.84 -2.84 -0.03; Fe 2.84 2.84 -0.07; Fe 0.00 -2.86 -2.95; Fe -2.86 0.00 -2.95; Fe 2.86 0.00 -2.95; Fe 0.00 2.86 -2.95"}}, "clean_surface": {"work_function_eV": {"RPBE": 3.71, "r²SCAN+rVV10": 3.82}, "top_layer's_d_band_centre_from_the_Fermi_level_eV": {"RPBE": {"Fe": -1.15}}, "largest_Hirshfeld_moment_of_an_atom_muB": {"RPBE": 3.12, "r²SCAN+rVV10": 3.29}}, "free_atom": {"moment_muB": {"RPBE": 6.0, "r²SCAN+rVV10": 6.0}}, "run_times": ["r²SCAN+rVV10 relaxation of a bulk metal in the DFT code (1 atoms): 10 s on 8 vCPUs (AMD EPYC).", "r²SCAN+rVV10 relaxation of a clean slab (96 atoms): 678 s on 16 vCPUs (AMD EPYC).", "RPBE relaxation of a bulk metal in the DFT code (1 atoms): 7 s on 8 vCPUs (AMD EPYC).", "RPBE relaxation of a clean slab, 2 runs (96 atoms): 72 to 321 s each on 16 vCPUs (AMD EPYC).", "search for sites and paths on the learned potential PET-OMat-S v1.0.0 (97 atoms): 164 s on 8 vCPUs (Intel Xeon).", "RPBE single points that steer the search in the DFT code, 5 runs (97 atoms): 22 to 47 s each on one H100.", "search for sites and paths on the learned potential PET-OMat-S v1.0.0, corrected to the DFT points so far, 3 runs (97 atoms): 136 to 187 s each on 8 vCPUs (AMD EPYC, Intel Xeon).", "RPBE points that settle a minimum, and its search for lower states, in the DFT code, 3 runs (97 atoms): 52 to 89 s each on one H100.", "RPBE points that settle a saddle, and its search for lower states, in the DFT code, 2 runs (97 atoms): 50 to 64 s each on one H100.", "RPBE single point of a clean slab, with the search for lower states, in the DFT code (96 atoms): 370 s on 16 vCPUs (AMD EPYC).", "RPBE states of a free atom in the DFT code (1 atoms): 10 s on 8 vCPUs (AMD EPYC).", "RPBE single points for the adatom's vibrations in the DFT code, 2 runs (97 atoms): 36 to 37 s each on one H100.", "r²SCAN+rVV10 single point of a clean slab, with the search for lower states, in the DFT code (96 atoms): 722 s on 16 vCPUs (AMD EPYC).", "r²SCAN+rVV10 states of a free atom in the DFT code (1 atoms): 31 s on 8 vCPUs (AMD EPYC).", "r²SCAN+rVV10 points that settle a saddle, and its search for lower states, in the DFT code, 2 runs (97 atoms): 87 to 104 s each on one H100.", "r²SCAN+rVV10 points that settle a minimum, and its search for lower states, in the DFT code (97 atoms): 84 s on one H100."]}